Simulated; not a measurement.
{"formula": "YIn3S6", "space_group": "P2_1/m", "property": "point defect", "of": {"defect": "Sn on In's site", "site": ["In", "2e", 0.9824, 0.25, 0.7048]}, "method": {"name": "DD-RSH-CAM supercell at one k-point, with the atoms held where r²SCAN left them after a search in PBEsol, and corrected for its size", "program": "VASP 6.6.1, with our DFT code for the band gap and the permittivities, and pydefect 0.10.1 for the correction", "known_error": "Seventeen donors' levels were 0.19 eV from measured ones on average, but the six deeper than 0.1 eV were 0.4 off and the worst 1.7."}, "notes": ["VASP then ran DD-RSH-CAM on four of the defect's structures and on the perfect cell, with the atoms held. Those are the states that were stable in r²SCAN or might become so, and the hybrid hasn't tested any other charge. The valence-band top is the perfect cell's highest level, moved by r²SCAN's step from its k-point to the true top, and the gap of 2.2 eV is DD-RSH-CAM's by our DFT code. DD-RSH-CAM's share of exact exchange falls from 100% at short range to 13% at long range, which is the inverse of the crystal's electronic permittivity, and is half way between at 0.4 Å.", "Only the nearest neighbours are listed, so longer bonds may be left out.", "The remaining notes are on the crystal's structure and ground state.", "The gap in r²SCAN is typically 20 to 30% too narrow, by our tests."], "caution": "Some of these results are doubtful; see the notes after them.", "values": {"host_band_gap_eV": 2.16, "stable_charges": [1, -1], "further_charges_may_be_stable": true, "transition_levels": [{"charges": "+1/-1", "above_valence_band_eV": 1.82, "below_conduction_band_eV": 0.34}]}, "structure": {"cell": {"a": 10.85, "b": 3.852, "c": 11.221, "beta": 111.95}, "sites": [["Y", "2e", 0.2019, 0.25, 0.051], ["In", "2e", 0.334, 0.25, 0.4387], ["In", "2e", 0.5962, 0.25, 0.1692], ["In", "2e", 0.9824, 0.25, 0.7048], ["S", "2e", 0.1049, 0.25, 0.4515], ["S", "2e", 0.2396, 0.25, 0.7976], ["S", "2e", 0.5616, 0.25, 0.3961], ["S", "2e", 0.5895, 0.25, 0.9283], ["S", "2e", 0.7606, 0.25, 0.7449], ["S", "2e", 0.9631, 0.25, 0.101]], "relaxed_in": "r²SCAN", "starting_structure": "a calculated one from the Alexandria database"}, "ground_state": {"method": "r²SCAN", "program": "our DFT code", "energy_above_hull_meV_per_atom": 34, "magnetic_order": "none"}, "notes_on_the_results": {"notes": ["Charges from +1 to −1 were calculated, in a supercell of 60 atoms whose images lie 10.8 Å apart. There, at one mean-value k-point, away from Γ, VASP relaxed 13 defect structures with PBEsol, and then, with r²SCAN, the best at each charge that the defect held. A relaxation stops, often at its first step in the second functional, once it is predicted to gain under 4 meV more in the first or 8 meV in the second, and that gain is counted. One that runs out of steps may have up to 50 meV left. The size correction (after Kumagai and Oba) uses a static permittivity of 17 to 22 by axis. Of three sites it is on the one that is lowest at a charge of +1, by 0.27 and 0.29 eV in PBEsol. Its other charges were started only there, and on another site its levels may differ.", "As the Fermi level rises through the gap, the defect's charge goes from +1 to −1. (+1/−1) lies 1.82 eV above the valence-band top and 0.34 eV below the conduction-band bottom. It takes more than one electron at once, but there the charge 0 lies 0.02 eV higher, so near that a negative U isn't shown.", "Counting from the valence-band top, the study from r²SCAN's energies, in HSE06's gap of 2.0 eV, has (+1/0) at 1.43 eV; (0/−1) unsettled at 1.95 eV. That puts (+1/0) 0.55 eV below HSE06's conduction-band bottom. That study's energy at a charge of 0 isn't plain r²SCAN's, whose self-interaction tends to spread a carrier. The trapped electron's energy is taken from its orbital, as calculated in the same structure without that carrier. Not all of that study's levels are settled.", "At a charge of +1, it has 6 S at 2.50 to 2.69 Å, where In had 6 S at 2.54 to 2.80 Å. At a charge of −1, it has 7 S at 2.70 to 3.28 Å, where In had 6 S at 2.54 to 2.80 Å, and lies 0.3 Å off the site.", "With self-interaction taken out, the study in r²SCAN traps an electron 0.55 eV from the conduction-band bottom, at a charge of 0. Methods can differ by half an eV or more on such a carrier, even on one structure."]}, "run_times": {"this_property": ["Our DFT code, r²SCAN DFPT permittivity and Born charges with their ground state (20 atoms, 40 k-points, further k-points of its own for the field's response): 29 s on 16 vCPUs (AMD EPYC).", "Our DFT code, RPA@r²SCAN dielectric matrix at one q-point with its ground state (20 atoms, 2 k-points, 1,814 empty bands, 150 eV screening cutoff): 78 s on 16 vCPUs (Intel Xeon).", "Our DFT code, DD-RSH-CAM single point (20 atoms, 30 k-points): 3.2 min on 16 vCPUs (Intel Xeon).", "Our DFT code, DD-RSH-CAM's screened stand-in single point with band energies (20 atoms, 30 k-points, bands at 3 k-points): 4.3 min on 16 vCPUs (Intel Xeon).", "Our DFT code, r²SCAN single point (20 atoms, 24 k-points): 14 s on 4 vCPUs (Intel Xeon 6975P-C).", "Our DFT code, HSE06 single point with band energies (20 atoms, 30 k-points, bands at 3 k-points): 3.9 min on 16 vCPUs (AMD EPYC).", "Our DFT code, r²SCAN single point with band energies (20 atoms, 48 k-points, bands at 4 k-points): 21 s on 4 vCPUs (Intel Xeon).", "Our DFT code, r²SCAN DFPT Γ-point phonons, permittivity and Born charges with their ground state (20 atoms, 40 k-points, further k-points of its own for the field's response): 5.2 min on 4 vCPUs (AMD EPYC).", "pydefect, finite-size charge corrections, 22 runs: 2 s each on 4 vCPUs (Intel Xeon), summing to 44 s.", "Its runs, timed or not, include those on the perfect crystal, and the semilocal search for the defect's structures."]}}